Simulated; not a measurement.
{"formula": "K2HgSnI6", "space_group": "R3", "property": "Bader charges", "method": {"name": "r²SCAN+rVV10, with Bader's analysis of the density", "program": "our DFT code", "known_error": "In our tests on over 100 crystals, our DFT code's and VASP's mean charges of an element differed by 0.01 e in the median, and by about 0.3 e at most, in perchlorates, where our DFT code's match a calculation with all the electrons."}, "notes": ["Sites are numbered by element in the order of the structure's list, and are given only where an element's atoms differ by 0.05 e or more.", "A Bader charge is not an oxidation state: in a salt it's usually smaller, and in an alloy it also counts how the atoms share the space.", "Our own script averages the atoms' charges, and gives any maximum of the density on a bond between two like atoms of a non-metal or metalloid to those atoms.", "The values leave out spin–orbit coupling.", "The remaining notes are on the crystal's structure and ground state.", "The gap of a halide in r²SCAN+rVV10 is typically 25 to 35% too narrow, by our tests."], "caution": "The crystal's structure or ground state is in some doubt; see the notes after the results.", "values": {"mean_charges_e": {"K": 0.84, "Hg": 0.46, "Sn": 0.95, "I": -0.52}, "charges_of_unlike_sites_e": {"I1": -0.42, "I2": -0.61}, "mean_basin_volumes_Å3": {"K": 23.4, "Hg": 29.4, "Sn": 26.7, "I": 54.5}}, "structure": {"cell": {"a": 8.357, "c": 22.091}, "sites": [["K", "3a", 0, 0, 0], ["K", "3a", 0, 0, 0.4794], ["Hg", "3a", 0, 0, 0.231], ["Sn", "3a", 0, 0, 0.7712], ["I", "9b", 0.016, 0.3864, 0.5494], ["I", "9b", 0.0654, 0.7328, 0.3711]], "relaxed_in": "r²SCAN+rVV10", "starting_structure": "a calculated one from the Alexandria database"}, "ground_state": {"method": "r²SCAN+rVV10", "program": "our DFT code", "energy_above_hull_meV_per_atom": 53, "magnetic_order": "none"}, "notes_on_the_results": {"notes": ["The basins leave out 3% of the cell, where the density is under 0.001 electrons per bohr³.", "The remaining notes are on the crystal's structure and ground state.", "The crystal's relaxation moved far from the starting structure."]}, "run_times": {"this_property": ["Our DFT code, r²SCAN+rVV10 single point with Bader charges (10 atoms, 98 k-points): 66 s on 4 vCPUs (Intel Xeon)."]}}